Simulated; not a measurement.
{"formula": "C16H13N3O5", "space_group": "P2_1", "property": "electric field gradients and quadrupole couplings", "method": {"name": "r²SCAN+rVV10", "program": "dft", "known_error": "In our tests on 74 crystals, 83 quadrupole couplings of various elements lay typically 10% from the measured ones, and within 25% four times in five, though small ones can be far off."}, "notes": ["The gradients are for atoms at rest. Vzz is the tensor's principal value of largest size. A coupling is the size of eQVzz/h, for the isotope's tabulated quadrupole moment Q (Stone, IAEA, INDC(NDS)-0833, 2021). A site's number counts its element's sites in the structure's order.", "Our tests had no ²H, and no ¹⁴N in a molecule. Where water or a CH₃, NH₃ or NH₄ group turns, a measured coupling is an average, and can be far smaller.", "The remaining notes are on the crystal's structure and ground state.", "In a crystal of molecules, the gap in r²SCAN+rVV10 was typically 35 to 45% narrower than by G₀W₀ in our tests."], "caution": "Some of these results are doubtful; see the notes after them.", "structure": {"cell": {"a": 7.067, "b": 9.24, "c": 10.777, "beta": 91.15}, "sites": [["C", "2a", 0.0401, 0, 0.363], ["C", "2a", 0.0561, 0.6272, 0.6995], ["C", "2a", 0.0732, 0.6381, 0.8286], ["C", "2a", 0.1311, 0.7385, 0.628], ["C", "2a", 0.1627, 0.756, 0.8845], ["C", "2a", 0.2214, 0.8566, 0.6835], ["C", "2a", 0.2329, 0.9575, 0.3124], ["C", "2a", 0.2377, 0.8659, 0.8119], ["C", "2a", 0.2375, 0.4294, 0.191], ["C", "2a", 0.2646, 0.4109, 0.0644], ["C", "2a", 0.2872, 0.3223, 0.274], ["C", "2a", 0.34, 0.2836, 0.0247], ["C", "2a", 0.3815, 0.1631, 0.1064], ["C", "2a", 0.3904, 0.0733, 0.3222], ["C", "2a", 0.4155, 0.1272, 0.4477], ["C", "2a", 0.4269, 0.1691, 0.5533], ["H", "2a", 0.0127, 0.5539, 0.8859], ["H", "2a", 0.0509, 0.4044, 0.6474], ["H", "2a", 0.0526, 0.022, 0.4624], ["H", "2a", 0.1184, 0.7318, 0.5277], ["H", "2a", 0.1741, 0.7621, 0.9849], ["H", "2a", 0.2214, 0.9228, 0.2159], ["H", "2a", 0.2343, 0.497, -0.0005], ["H", "2a", 0.2721, 0.3362, 0.373], ["H", "2a", 0.2854, 0.8637, 0.3645], ["H", "2a", 0.2785, 0.9414, 0.6258], ["H", "2a", 0.3081, 0.9572, 0.856], ["H", "2a", 0.438, 0.203, 0.6481], ["H", "2a", 0.4779, 0.5245, 0.7096], ["O", "2a", 0.0749, 0.6405, 0.1605], ["O", "2a", 0.1553, 0.581, 0.3492], ["O", "2a", 0.283, 0.3424, 0.8208], ["O", "2a", 0.4301, 0.0417, 0.0769], ["O", "2a", 0.4931, 0.6889, 0.1375], ["N", "2a", 0.151, 0.5596, 0.2367], ["N", "2a", 0.353, 0.1959, 0.234], ["N", "2a", 0.3783, 0.2699, 0.8939]], "relaxed_in": "r²SCAN+rVV10", "starting_structure": "a measured one from the Crystallography Open Database"}, "values": {"sites": {"C1": {"Vzz_1e21_V_per_m2": -0.96, "asymmetry": 0.78}, "C2": {"Vzz_1e21_V_per_m2": 2.99, "asymmetry": 0.29}, "C3": {"Vzz_1e21_V_per_m2": 2.56, "asymmetry": 0.23}, "C4": {"Vzz_1e21_V_per_m2": 2.96, "asymmetry": 0.11}, "C5": {"Vzz_1e21_V_per_m2": 3.17, "asymmetry": 0.06}, "C6": {"Vzz_1e21_V_per_m2": 3.16, "asymmetry": 0.07}, "C7": {"Vzz_1e21_V_per_m2": 1.62, "asymmetry": 0.54}, "C8": {"Vzz_1e21_V_per_m2": 2.94, "asymmetry": 0.09}, "C9": {"Vzz_1e21_V_per_m2": 2.53, "asymmetry": 0.46}, "C10": {"Vzz_1e21_V_per_m2": 4.53, "asymmetry": 0.25}, "C11": {"Vzz_1e21_V_per_m2": 3.69, "asymmetry": 0.98}, "C12": {"Vzz_1e21_V_per_m2": 2.68, "asymmetry": 0.42}, "C13": {"Vzz_1e21_V_per_m2": -2.67, "asymmetry": 0.74}, "C14": {"Vzz_1e21_V_per_m2": 3.71, "asymmetry": 0.52}, "C15": {"Vzz_1e21_V_per_m2": -2.14, "asymmetry": 0.1}, "C16": {"Vzz_1e21_V_per_m2": -2.8, "asymmetry": 0.4}, "H1": {"Vzz_1e21_V_per_m2": 2.86, "asymmetry": 0.06, "isotope": "2H", "quadrupole_coupling_size_MHz": 0.198, "highest_NQR_line_MHz": 0.151}, "H2": {"Vzz_1e21_V_per_m2": 2.68, "asymmetry": 0.03, "isotope": "2H", "quadrupole_coupling_size_MHz": 0.185, "highest_NQR_line_MHz": 0.14}, "H3": {"Vzz_1e21_V_per_m2": 2.7, "asymmetry": 0.05, "isotope": "2H", "quadrupole_coupling_size_MHz": 0.186, "highest_NQR_line_MHz": 0.142}, "H4": {"Vzz_1e21_V_per_m2": 2.82, "asymmetry": 0.07, "isotope": "2H", "quadrupole_coupling_size_MHz": 0.195, "highest_NQR_line_MHz": 0.15}, "H5": {"Vzz_1e21_V_per_m2": 2.83, "asymmetry": 0.05, "isotope": "2H", "quadrupole_coupling_size_MHz": 0.195, "highest_NQR_line_MHz": 0.149}, "H6": {"Vzz_1e21_V_per_m2": 2.74, "asymmetry": 0.02, "isotope": "2H", "quadrupole_coupling_size_MHz": 0.189, "highest_NQR_line_MHz": 0.143}, "H7": {"Vzz_1e21_V_per_m2": 2.83, "asymmetry": 0.02, "isotope": "2H", "quadrupole_coupling_size_MHz": 0.195, "highest_NQR_line_MHz": 0.147}, "H8": {"Vzz_1e21_V_per_m2": 2.72, "asymmetry": 0.06, "isotope": "2H", "quadrupole_coupling_size_MHz": 0.188, "highest_NQR_line_MHz": 0.143}, "H9": {"Vzz_1e21_V_per_m2": 2.72, "asymmetry": 0.05, "isotope": "2H", "quadrupole_coupling_size_MHz": 0.188, "highest_NQR_line_MHz": 0.143}, "H10": {"Vzz_1e21_V_per_m2": 2.84, "asymmetry": 0.06, "isotope": "2H", "quadrupole_coupling_size_MHz": 0.196, "highest_NQR_line_MHz": 0.15}, "H11": {"Vzz_1e21_V_per_m2": 2.84, "asymmetry": 0.05, "isotope": "2H", "quadrupole_coupling_size_MHz": 0.196, "highest_NQR_line_MHz": 0.15}, "H12": {"Vzz_1e21_V_per_m2": 3.01, "asymmetry": 0.02, "isotope": "2H", "quadrupole_coupling_size_MHz": 0.208, "highest_NQR_line_MHz": 0.157}, "H13": {"Vzz_1e21_V_per_m2": 2.55, "asymmetry": 0.07, "isotope": "2H", "quadrupole_coupling_size_MHz": 0.176, "highest_NQR_line_MHz": 0.135}, "O1": {"Vzz_1e21_V_per_m2": -22.0, "asymmetry": 0.69, "isotope": "17O", "quadrupole_coupling_size_MHz": 13.6, "highest_NQR_line_MHz": 3.79}, "O2": {"Vzz_1e21_V_per_m2": -21.8, "asymmetry": 0.72, "isotope": "17O", "quadrupole_coupling_size_MHz": 13.5, "highest_NQR_line_MHz": 3.74}, "O3": {"Vzz_1e21_V_per_m2": -21.7, "asymmetry": 0.7, "isotope": "17O", "quadrupole_coupling_size_MHz": 13.4, "highest_NQR_line_MHz": 3.73}, "O4": {"Vzz_1e21_V_per_m2": -15.1, "asymmetry": 0.19, "isotope": "17O", "quadrupole_coupling_size_MHz": 9.36, "highest_NQR_line_MHz": 2.79}, "O5": {"Vzz_1e21_V_per_m2": -22.0, "asymmetry": 0.71, "isotope": "17O", "quadrupole_coupling_size_MHz": 13.6, "highest_NQR_line_MHz": 3.78}, "N1": {"Vzz_1e21_V_per_m2": -1.8, "asymmetry": 0.31, "Vzz_axis": "at 62° to its shortest bond (to O)", "isotope": "14N", "quadrupole_coupling_size_MHz": 0.891, "highest_NQR_line_MHz": 0.737}, "N2": {"Vzz_1e21_V_per_m2": -4.99, "asymmetry": 0.07, "Vzz_axis": "at 88° to its shortest bond (to C)", "isotope": "14N", "quadrupole_coupling_size_MHz": 2.47, "highest_NQR_line_MHz": 1.89}, "N3": {"Vzz_1e21_V_per_m2": -1.82, "asymmetry": 0.45, "Vzz_axis": "at 61° to its shortest bond (to O)", "isotope": "14N", "quadrupole_coupling_size_MHz": 0.898, "highest_NQR_line_MHz": 0.774}}}, "ground_state": {"method": "r²SCAN+rVV10", "program": "dft", "energy_above_hull_meV_per_atom": 459, "magnetic_order": "none"}, "notes_on_the_results": {"notes": ["By Löwdin's projections, N1's p orbital along the axis of Vzz holds 1.12 electrons, and the two across it 1.06 each on average; N2's p orbital along the axis of Vzz holds 1.44 electrons, and the two across it 1.19 each on average; N3's p orbital along the axis of Vzz holds 1.12 electrons, and the two across it 1.06 each on average. These counts move charge from anions to cations, so they compare only between sites with like neighbours, and to about 0.03 electron. In our tests such counts followed large changes of a gradient, but not always those of about 10%.", "Where the asymmetry is near 1, Vzz's sign and axis say little.", "The remaining notes are on the crystal's structure and ground state.", "Its volume ends 5% smaller than in the measured structure from which it began. The calculation leaves out thermal and zero-point expansion."]}, "run_times": {"this_property": ["r²SCAN+rVV10 single point with electric field gradients (74 atoms, 60 k-points): 56 s on 16 vCPUs (Intel Xeon).", "r²SCAN+rVV10 single point (74 atoms, 60 k-points): 1.7 min on 16 vCPUs (Intel Xeon).", "Together these used 42 vCPU-minutes."]}}